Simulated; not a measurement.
{"formula": "Ag2ZnSnS4", "space_group": "I-4", "property": "point defect", "of": {"defect": "N on S's site"}, "method": {"name": "r²SCAN supercell at one k-point, searched from several starting structures in PBEsol, corrected for its size, and set against HSE06's band edges", "program": "VASP 6.6.1, with our DFT code for the band edges and the permittivity, and pydefect 0.10.1 for the correction", "known_error": "Twenty-four acceptors' levels were 0.26 eV from measured ones on average, and mostly too deep; formation energies were 0.5 eV off for Schottky and Frenkel pairs, nearly all in halides, and a like calculation of neutral oxygen vacancies was 0.8 eV off."}, "notes": ["Charges from +3 to −1 were calculated, in a supercell of 48 atoms whose images lie 10.7 Å apart. There, at one mean-value k-point, away from Γ, VASP relaxed 17 defect structures with PBEsol, and then, with r²SCAN, the best at each charge that the defect held. A relaxation stops, often at its first step in the second functional, once it is predicted to gain under 4 meV more in the first or 8 meV in the second, and that gain is counted. One that runs out of steps may have up to 50 meV left. The size correction (after Kumagai and Oba) uses a static permittivity of 9.5 to 9.9 by axis.", "N₂ is taken as no richer than at 1000 K and 1 bar, and all else is at 0 K.", "Only the nearest neighbours are listed, so longer bonds may be left out.", "The remaining notes are on the crystal's structure and ground state.", "r²SCAN puts Cu's and Ag's filled d levels too high, so such a compound's gap is typically 0.6 to 1.1 eV too narrow, and can close."], "caution": "Some of these results are doubtful; see the notes after them.", "values": {"host_band_gap_eV": 1.63, "stable_charges": [0, -1], "transition_levels": [{"charges": "0/-1", "above_valence_band_eV": 0.71, "below_conduction_band_eV": 0.92}], "formation_energy_with_fermi_level_at_valence_band_top_eV": {"+1": 4.37, "0": 3.5, "-1": 4.21}, "formation_energy_with_fermi_level_in_mid_gap_eV": 3.39, "growth_for_these_energies": {"favours_the_defect": "most", "chemical_potentials_from_elements_at_0_K_eV": {"N": -1.03, "S": -0.53}, "in_equilibrium_with": ["elemental Ag", "N₂ gas at 1000 K and 1 bar", "solid ZnS from the Materials Project", "solid SnS from the Materials Project"]}, "unpaired_electrons": {"0": 1, "-1": 0}, "capture_of_a_carrier": {"charge_before": 0, "captures": "electron", "zero_phonon_line_eV": 0.92, "relaxation_energy_eV": 0.17, "mean_phonon_energy_meV": 38, "huang_rhys_factor": 4.5, "classical_barrier_to_nonradiative_capture_eV": 0.8, "emission_peak_if_radiative_eV": 0.75, "emission_width_at_300_K_eV": 0.24}}, "structure": {"cell": {"a": 5.818, "c": 10.861}, "sites": [["Ag", "2a", 0, 0, 0], ["Ag", "2c", 0, 0.5, 0.25], ["Zn", "2b", 0, 0, 0.5], ["Sn", "2d", 0, 0.5, 0.75], ["S", "8g", 0.2238, 0.2448, 0.6213]], "relaxed_in": "r²SCAN", "starting_structure": "a calculated one from the Alexandria database"}, "ground_state": {"method": "r²SCAN", "program": "our DFT code", "energy_above_hull_meV_per_atom": 0, "magnetic_order": "none"}, "notes_on_the_results": {"notes": ["Aligned by the mean electrostatic potential, HSE06's valence-band top lies 0.48 eV below r²SCAN's, and its conduction-band bottom 0.20 eV above r²SCAN's, whose gap is 0.95 eV with the supercell's settings. These values leave out spin–orbit coupling, which hardly changes the ground state's gap. Unless it is said below, a deep level stays put while those edges move, so its depth changes by that edge's shift.", "At a charge of −1, it has 1 Zn at 1.93 Å, 1 Sn at 2.00 Å and 2 Ag at 2.24 Å, where S had 1 Zn at 2.34 Å, 1 Sn at 2.42 Å and 2 Ag at 2.56 Å. At a charge of 0, with one unpaired electron and 52% of the atoms' spin on one N and one Ag, it has 1 Zn at 1.97 Å, 1 Sn at 2.06 Å and 2 Ag at 2.22 Å, where S had 1 Zn at 2.34 Å, 1 Sn at 2.42 Å and 2 Ag at 2.56 Å.", "At a charge of 0 the defect can capture an electron from the conduction-band bottom, which frees 0.92 eV. The atoms then move, by 2.4 amu^½ Å in mass-weighted distance, and give 0.17 eV to phonons, so the emission peaks at 0.75 eV. Of that relaxation, 0.08 eV is the correction for the cell's size, mostly for the ions' polarisation beyond it. The motion and its forces are only those within the cell. By the forces that set off that motion, the phonons' mean energy is 38 meV, and so the Huang–Rhys factor is 4.5. That makes the band 0.19 eV wide at half its height in the cold, and 0.24 eV at 300 K. The two states' parabolas cross 0.80 eV up, which is the classical barrier to capture without light. Any error in HSE06's gap passes into these energies. Stiff modes rule the phonons' mean energy, so the Huang–Rhys factor is a lower bound. In our tests in GaN, this method's emission peaks were 0.15 to 0.9 eV too low.", "These numbers aren't settled, and are only for information. With the Fermi level at the valence-band top, the formation energy came out at 5.65 eV at a charge of +3 and 5.29 eV at +2."]}, "run_times": {"this_property": ["Our DFT code, r²SCAN single point (8 atoms, 4×4×4 k-mesh): 9 s on 4 vCPUs (AMD EPYC).", "Our DFT code, HSE06 single point with band energies (8 atoms, 75 k-points, bands at 1 k-point): 49 s on 16 vCPUs (AMD EPYC).", "Our DFT code, r²SCAN single point with band energies (8 atoms, 5×5×5 k-mesh, bands at 4 k-points): 9 s on 4 vCPUs (AMD EPYC).", "Our DFT code, r²SCAN DFPT Γ-point phonons, permittivity and Born charges with their ground state (8 atoms, 128 k-points, 432-point k-mesh for the density and further k-points of its own for the field's response): 92 s on 16 vCPUs (AMD EPYC).", "pydefect, finite-size charge corrections, 25 runs: 2 to 4 s each on 4 vCPUs, summing to 60 s.", "Its runs, timed or not, include those on the perfect crystal, and any on an element, but not those behind its hull of competing phases."]}}